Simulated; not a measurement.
{"formula": "BaPd3In2", "space_group": "Cmcm", "property": "orbital make-up of the electronic states", "method": {"name": "r²SCAN, with Löwdin's projections of the states", "program": "our DFT code", "known_error": "In our tests on 61 crystals, our DFT code and VASP agreed within 0.05 eV on a centre and 1 point on a share nine times in ten, but another choice of orbitals often changes a share by 10 to 60% of itself, and typically moves a centre by 0.1 eV, or by 0.3 for an early metal's d and 0.7 for a metal's p."}, "notes": ["Our DFT code projects the states on free atoms' orbitals, made orthogonal by Löwdin's method, and our own script averages over energy, so counts and shares are approximate.", "A shell's centre is the mean energy of the middle 80% of its filled states, over all its element's atoms, and its marks are the means around their 10% and 90% points. Its count includes its share of the bonds, so a formally empty shell has one too.", "Energies are from the Fermi level, and states are counted down to −12 eV, or −17 for Ba 5p, In 5s and In 5p. A shell may have gaps between its marks, so its centre is a mean and needn't be a level. Weight in a distant band can pull a mark far out, and the centre too.", "Densities of states are of both spins, and are converged to about 5%, except beside narrow peaks and in dips. Those at the Fermi level are averaged over about 0.1 eV, so beside a steep edge they take in its tail.", "The rest of the states lies in shells that aren't named, such as most elements' outer s, or in no orbital, as between the atoms. Most metals' empty p shells aren't projected on, so their neighbours' counts and shares take in part of that weight.", "The empty d shell of Ba is projected on for the shares, and not for the counts.", "The d shell of Ba is wide enough to take in part of the neighbours' states, so its weight at the Fermi level can be too high.", "These states are calculated without spin–orbit coupling, which would split Ba 5p and In 5p."], "caution": "The crystal's structure or ground state is in some doubt; see the notes after the results.", "values": {"filled_shells": {"Ba 5p": {"electrons_per_atom": 6.0, "centre_eV": -13.81, "lower_mark_eV": -13.9, "upper_mark_eV": -13.6}, "Pd 4d": {"electrons_per_atom": 9.5, "centre_eV": -2.7, "lower_mark_eV": -3.9, "upper_mark_eV": -1.6}, "In 5s": {"electrons_per_atom": 1.2, "centre_eV": -6.01, "lower_mark_eV": -8.0, "upper_mark_eV": -1.7}, "In 5p": {"electrons_per_atom": 2.2, "centre_eV": -2.94, "lower_mark_eV": -6.6, "upper_mark_eV": -0.5}}, "states_at_the_fermi_level_per_eV_per_atom": 0.32, "mean_states_per_eV_per_atom_in_ranges_from_the_fermi_level": {"−1.5 to 0 eV": 0.5, "−0.3 to 0 eV": 0.34, "0 to 0.3 eV": 0.32, "0 to 1.5 eV": 0.43}, "shares_at_the_fermi_level_percent": {"In 5p": 41, "Pd 4d": 26, "Ba 5d": 14, "In 5s": 6, "the rest": 13}, "states_at_the_fermi_level_per_eV_per_atom_of_its_element": {"Ba 5d": 0.28, "Pd 4d": 0.17, "In 5s": 0.057, "In 5p": 0.39}}, "structure": {"cell": {"a": 10.904, "b": 8.739, "c": 5.898}, "sites": [["Ba", "4c", 0, 0.1918, 0.25], ["Pd", "4c", 0, 0.5749, 0.25], ["Pd", "8g", 0.1974, 0.7706, 0.25], ["In", "8e", 0.294, 0, 0]], "relaxed_in": "r²SCAN", "starting_structure": "a calculated one from the Alexandria database"}, "ground_state": {"method": "r²SCAN", "program": "our DFT code", "energy_above_hull_meV_per_atom": 59, "magnetic_order": "none"}, "notes_on_the_results": {"notes": ["Within 1.5 eV of the Fermi level the density of states, per eV and atom and averaged over about 0.1 eV, is highest (0.91) at the lower end of that range. Within 1.5 eV of the Fermi level it is lowest (0.30) at +0.15 eV.", "The remaining notes are on the crystal's structure and ground state.", "The crystal lies 59 meV per atom above another structure of this formula, one from our own calculations in space group P6mm."]}, "run_times": {"this_property": ["Our DFT code, r²SCAN single point with density of states, 2 runs (12 atoms, 150 k-points, 1,100-point k-mesh for the density of states): 46 to 58 s each on 16 vCPUs (Intel Xeon).", "Of these, the runs added for the analysis of the shells (methods run: r²SCAN) used 15 vCPU-minutes.", "Of these, the runs added for the analysis of the Fermi level (methods run: r²SCAN) used 12 vCPU-minutes.", "A calculation may also rest on runs that weren't added for it."]}}